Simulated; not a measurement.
{"material": "amorphous Si₈₃Mg₁₇ oxynitride with 67% N", "family": "silicate glasses and oxynitrides", "design": {"base": "Si", "second": "Mg", "second_percent": 17, "third": null, "third_percent": 0, "fourth": null, "fourth_percent": 0, "nitrogen": 67}, "nominal_atomic_percent": {"Mg": 7.17, "N": 38.74, "O": 19.08, "Si": 35.01}, "method": "One cell of this glass, which learned potentials quenched from the melt and DFT then relaxed. One cell's values scatter about the glass's. Springs kept the hot anions from pairing. So fast a quench leaves more disorder than a real glass has, and the composition may really crystallise or unmix. VASP then calculated the cells in r²SCAN+rVV10 at one k-point, without spin. A learned potential proposes how the ions follow a strain or a field, and directions in which it slides are pinned. That can leave one cell's modulus a fifth too high. The moduli are Voigt's averages, an upper bound. Neighbours are counted within 1.32 times the cation's usual distance to its three nearest anions, and their means are over the cations. The mean bond length averages each kind of bond's median. The formation energy is from the elements' crystals and molecules, with no correction. The electrons' responses are plain r²SCAN's. The spectrum is of independent electrons on a finer mesh, with the empty bands raised by HSE06's shift. Tauc's line is fitted where α is 30,000 to 200,000 per cm, and no gap is given where it ends well below the cells' lowest transitions. The index is at 633 nm, from ε∞ in a finite field, with that spectrum's dispersion.", "check_against_measurements": {"summary": "Against measurements on dense films and bulk glasses of oxides and oxynitrides, this method's mean error, and its root-mean-square error in a change, were: density 1% low and 5% (45 cases); Young's modulus 18% low and 21% (29 cases); index 1% high and 3% (34 cases); dielectric constant κ 3% low and 37% (76 cases); Tauc gap 13% low and 23% (31 cases, and 1 with no value). Over amorphous materials of all sorts, they were 1% high and 2% for 50 bond lengths, and 1% high and 13% for 53 coordination numbers. No formation energy or thermal conductivity was compared.", "properties": {"density": {"bar": "met", "least_change_taken_as_resolved": "12%"}, "Young's modulus": {"bar": "missed, with an error in a change of 21% (23% among films), against a bar of 11% and 64% for predicting no change", "least_change_taken_as_resolved": "26%"}, "refractive index": {"bar": "missed, with an error in a change of 4.1% among films, against a bar of 3.5% and 19% for predicting no change", "least_change_taken_as_resolved": "7%"}, "dielectric constant κ": {"bar": "missed, with an error in a change of 37% (45% among films), against a bar of 15% and 90% for predicting no change", "least_change_taken_as_resolved": "45%"}, "Tauc gap": {"bar": "missed, with an error in a change of 23%, against a bar of 9% and 39% for predicting no change", "least_change_taken_as_resolved": "26%"}, "mean bond length": {"bar": "missed, with an error in a change of 2.7% among films, against a bar of 2% and 22% for predicting no change", "least_change_taken_as_resolved": "4%"}, "mean coordination number": {"bar": "missed, with an error in a change of 13% (15% among films), against a bar of 10% and 69% for predicting no change", "least_change_taken_as_resolved": "17%"}}}, "atoms_in_the_cell": {"Mg": 7, "N": 38, "O": 20, "Si": 35}, "density_g_per_cm3": 2.667, "youngs_modulus_gpa": 145.855, "mean_coordination": 4.048, "mean_bond_length_angstrom": 1.773, "formation_energy_ev_per_atom": -1.662, "bulk_modulus_gpa": 92.223, "shear_modulus_gpa": 58.983, "failures": [], "structure_from_the_learned_potential": {"cubic_cell_side_angstrom": 10.786, "positions_angstrom": {"Mg": [[2.045, 8.914, 9.921], [3.623, 3.493, 0.649], [6.836, 7.86, 9.283], [1.947, 7.953, 4.266], [5.333, 8.639, 5.778], [5.021, 2.144, 9.065], [0.568, 8.983, 2.132]], "N": [[1.064, 2.563, 6.264], [7.773, 5.157, 7.748], [6.234, 2.792, 7.51], [8.365, 3.535, 1.94], [2.388, 9.635, 2.949], [6.601, 7.838, 7.243], [2.752, 4.951, 1.812], [2.62, 0.265, 5.46], [0.0, 0.292, 4.925], [10.388, 1.586, 2.249], [9.414, 7.403, 7.374], [10.168, 9.899, 0.892], [1.547, 7.175, 8.196], [8.823, 9.324, 5.595], [0.081, 9.21, 9.141], [9.428, 2.526, 4.484], [6.113, 10.399, 1.271], [10.662, 4.884, 7.57], [7.226, 3.8, 5.196], [7.23, 0.952, 5.211], [3.497, 9.89, 0.212], [8.339, 1.145, 0.351], [6.506, 9.214, 4.122], [7.334, 3.496, 9.896], [2.643, 4.59, 7.369], [8.943, 2.651, 7.237], [4.73, 0.291, 3.611], [0.824, 8.78, 6.393], [7.986, 9.396, 9.959], [5.189, 5.19, 6.31], [7.629, 6.546, 5.471], [2.061, 7.814, 0.992], [2.051, 1.674, 3.488], [3.349, 1.588, 7.845], [3.293, 7.246, 5.896], [1.664, 2.592, 0.609], [9.931, 3.738, 10.591], [8.686, 10.78, 3.125]], "O": [[2.912, 4.734, 4.712], [9.613, 6.273, 9.585], [4.422, 1.761, 0.385], [0.135, 5.986, 1.081], [0.887, 2.73, 8.641], [4.573, 3.973, 9.742], [4.871, 2.442, 5.265], [6.109, 6.174, 9.683], [6.867, 5.583, 3.175], [0.046, 8.508, 3.91], [5.856, 0.316, 9.725], [5.947, 4.589, 1.038], [9.317, 5.063, 3.89], [1.406, 6.358, 3.276], [8.302, 5.9, 0.903], [3.122, 9.456, 7.67], [5.005, 10.667, 6.324], [1.47, 4.871, 9.8], [0.613, 3.78, 3.015], [4.631, 8.481, 2.349]], "Si": [[5.501, 0.928, 5.05], [7.608, 3.466, 8.167], [7.152, 10.686, 10.699], [8.46, 2.872, 0.288], [8.155, 7.926, 6.322], [1.696, 6.276, 1.521], [9.332, 0.388, 1.551], [3.028, 0.215, 3.728], [5.614, 9.743, 2.793], [10.566, 3.184, 7.274], [7.792, 10.201, 4.478], [1.151, 2.289, 2.153], [9.698, 5.454, 0.188], [9.632, 9.45, 10.188], [9.82, 1.054, 3.797], [8.144, 2.412, 5.616], [0.062, 8.177, 7.838], [2.347, 8.147, 6.97], [7.796, 5.261, 4.462], [4.746, 0.216, 0.292], [2.301, 2.828, 7.482], [3.504, 5.493, 6.083], [9.621, 3.626, 3.183], [6.606, 6.121, 6.824], [3.233, 8.933, 1.592], [0.796, 3.407, 10.25], [7.326, 4.934, 1.797], [5.948, 4.677, 10.171], [5.773, 3.551, 6.094], [1.428, 5.446, 8.252], [3.47, 0.176, 6.923], [2.067, 4.847, 3.343], [9.297, 5.84, 8.027], [1.346, 1.334, 5.12], [10.522, 9.401, 5.199]]}}, "structure_relaxed_by_dft": {"cubic_cell_side_angstrom": 10.768, "positions_angstrom": {"Mg": [[2.03, 8.918, 9.906], [3.613, 3.492, 0.644], [6.794, 7.867, 9.261], [1.93, 7.947, 4.277], [5.322, 8.613, 5.761], [5.015, 2.142, 9.055], [0.565, 8.927, 2.12]], "N": [[1.07, 2.558, 6.26], [7.763, 5.148, 7.744], [6.22, 2.785, 7.489], [8.329, 3.529, 1.934], [2.388, 9.598, 2.944], [6.582, 7.829, 7.226], [2.752, 4.936, 1.812], [2.626, 0.26, 5.451], [0.001, 0.3, 4.93], [10.363, 1.597, 2.242], [9.404, 7.396, 7.36], [10.151, 9.873, 0.89], [1.54, 7.16, 8.185], [8.808, 9.317, 5.594], [0.088, 9.214, 9.115], [9.419, 2.528, 4.479], [6.111, 10.374, 1.26], [10.645, 4.872, 7.568], [7.216, 3.8, 5.185], [7.218, 0.954, 5.197], [3.493, 9.88, 0.207], [8.331, 1.138, 0.338], [6.501, 9.19, 4.113], [7.3, 3.486, 9.884], [2.64, 4.586, 7.364], [8.927, 2.641, 7.232], [4.726, 0.281, 3.597], [0.832, 8.77, 6.378], [7.977, 9.373, 9.933], [5.179, 5.183, 6.3], [7.623, 6.537, 5.469], [2.066, 7.792, 0.972], [2.052, 1.661, 3.481], [3.349, 1.581, 7.841], [3.292, 7.238, 5.886], [1.665, 2.566, 0.599], [9.907, 3.736, 10.572], [8.679, 10.76, 3.124]], "O": [[2.895, 4.706, 4.72], [9.619, 6.275, 9.572], [4.435, 1.768, 0.395], [0.132, 5.986, 1.091], [0.883, 2.718, 8.634], [4.541, 3.967, 9.713], [4.855, 2.438, 5.246], [6.069, 6.173, 9.65], [6.844, 5.587, 3.171], [0.037, 8.498, 3.902], [5.846, 0.318, 9.698], [5.913, 4.594, 1.032], [9.306, 5.06, 3.877], [1.415, 6.353, 3.278], [8.279, 5.891, 0.899], [3.123, 9.443, 7.67], [4.999, 10.639, 6.305], [1.471, 4.858, 9.8], [0.623, 3.769, 3.019], [4.631, 8.459, 2.326]], "Si": [[5.494, 0.926, 5.033], [7.591, 3.456, 8.155], [7.146, 10.663, 10.669], [8.433, 2.867, 0.287], [8.141, 7.92, 6.316], [1.703, 6.259, 1.515], [9.318, 0.383, 1.552], [3.025, 0.201, 3.718], [5.612, 9.716, 2.781], [10.55, 3.176, 7.26], [7.78, 10.184, 4.474], [1.156, 2.275, 2.146], [9.683, 5.45, 0.192], [9.621, 9.44, 10.162], [9.808, 1.057, 3.796], [8.133, 2.41, 5.611], [0.064, 8.171, 7.821], [2.345, 8.134, 6.967], [7.785, 5.26, 4.453], [4.745, 0.217, 0.293], [2.306, 2.824, 7.476], [3.496, 5.483, 6.078], [9.598, 3.617, 3.168], [6.593, 6.109, 6.822], [3.229, 8.913, 1.58], [0.789, 3.394, 10.237], [7.295, 4.93, 1.793], [5.916, 4.673, 10.148], [5.76, 3.545, 6.074], [1.427, 5.433, 8.25], [3.47, 0.173, 6.918], [2.068, 4.837, 3.341], [9.287, 5.835, 8.016], [1.353, 1.331, 5.117], [10.501, 9.392, 5.192]]}}, "run_times": ["melt and quench on the learned potential PET-MAD-S 1.6, 6 runs (97 to 100 atoms): 3,096 to 3,924 s each on 4 vCPUs (Intel Xeon).", "r²SCAN+rVV10 relaxation in VASP, 6 runs (97 to 100 atoms): 168 to 415 s each on 16 vCPUs (AMD EPYC, Intel Xeon).", "r²SCAN response to a field in VASP, 4 runs (97 to 100 atoms): 415 to 704 s each on 16 vCPUs (AMD EPYC, Intel Xeon).", "r²SCAN+rVV10 force constants in VASP, 4 runs (97 to 100 atoms): 481 to 647 s each on 16 vCPUs (AMD EPYC, Intel Xeon).", "r²SCAN+rVV10 elastic constants in VASP, 6 runs (97 to 100 atoms): 418 to 703 s each on 16 vCPUs (AMD EPYC, Intel Xeon).", "HSE06 levels in VASP, 4 runs (97 to 100 atoms): 70 to 86 s each on 16 vCPUs (AMD EPYC, Intel Xeon).", "r²SCAN optical spectrum in VASP, 4 runs (97 to 100 atoms): 250 to 339 s each on 16 vCPUs (AMD EPYC, Intel Xeon)."]}